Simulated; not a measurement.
{"formula": "CaNi6Sb4", "space_group": "P-6m2", "property": "orbital make-up of the electronic states", "method": {"name": "r²SCAN, with Löwdin's projections of the states", "program": "our DFT code", "known_error": "In our tests on 61 crystals, our DFT code and VASP agreed within 0.05 eV on a centre and 1 point on a share nine times in ten, but another choice of orbitals often changes a share by 10 to 60% of itself, and typically moves a centre by 0.1 eV, or by 0.3 for an early metal's d and 0.7 for a metal's p."}, "notes": ["Our DFT code projects the states on free atoms' orbitals, made orthogonal by Löwdin's method, and our own script averages over energy, so counts and shares are approximate.", "A shell's centre is the mean energy of the middle 80% of its filled states, over all its element's atoms, and its marks are the means around their 10% and 90% points. Its count includes its share of the bonds, so a formally empty shell has one too.", "Energies are from the Fermi level, and states are counted down to −12 eV, or −17 for Sb 5s and Sb 5p. A shell may have gaps between its marks, so its centre is a mean and needn't be a level. Weight in a distant band can pull a mark far out, and the centre too.", "Densities of states are of both spins, and are converged to about 5%, except beside narrow peaks and in dips. Those at the Fermi level are averaged over about 0.1 eV, so beside a steep edge they take in its tail.", "The rest of the states lies in shells that aren't named, such as most elements' outer s, or in no orbital, as between the atoms. Most metals' empty p shells aren't projected on, so their neighbours' counts and shares take in part of that weight.", "The empty d shell of Ca is projected on for the shares, and not for the counts.", "The d shell of Ca is wide enough to take in part of the neighbours' states, so its weight at the Fermi level can be too high.", "These states are calculated without spin–orbit coupling, which would split Sb 5p."], "values": {"filled_shells": {"Ni 3d": {"electrons_per_atom": 9.0, "centre_eV": -1.95, "lower_mark_eV": -3.5, "upper_mark_eV": -0.9}, "Sb 5s": {"electrons_per_atom": 1.6, "centre_eV": -10.47, "lower_mark_eV": -12.1, "upper_mark_eV": -6.1}, "Sb 5p": {"electrons_per_atom": 3.8, "centre_eV": -4.25, "lower_mark_eV": -6.6, "upper_mark_eV": -1.3}}, "states_at_the_fermi_level_per_eV_per_atom": 0.46, "mean_states_per_eV_per_atom_in_ranges_from_the_fermi_level": {"−1.5 to 0 eV": 1.05, "−0.3 to 0 eV": 0.68, "0 to 0.3 eV": 0.38, "0 to 1.5 eV": 0.42}, "shares_at_the_fermi_level_percent": {"Ni 3d": 61, "Sb 5p": 25, "Ca 3d": 5, "Sb 5s": 3, "the rest": 6}, "states_at_the_fermi_level_per_eV_per_atom_of_its_element": {"Ca 3d": 0.24, "Ni 3d": 0.51, "Sb 5s": 0.042, "Sb 5p": 0.31}}, "structure": {"cell": {"a": 7.216, "c": 4.01}, "sites": [["Ca", "1a", 0, 0, 0], ["Ni", "3j", 0.5434, 0.4566, 0], ["Ni", "3k", 0.2091, 0.7909, 0.5], ["Sb", "1c", "1/3", "2/3", 0], ["Sb", "3k", 0.8138, 0.1862, 0.5]], "relaxed_in": "r²SCAN", "starting_structure": "a calculated one from the Alexandria database"}, "ground_state": {"method": "r²SCAN", "program": "our DFT code", "energy_above_hull_meV_per_atom": 92, "magnetic_order": "none"}, "notes_on_the_results": {"notes": ["Within 1.5 eV of the Fermi level the density of states, per eV and atom and averaged over about 0.1 eV, is highest (2.79) at the lower end of that range. Within 1.5 eV of the Fermi level it is lowest (0.23) at the upper end of that range."]}, "run_times": {"this_property": ["Our DFT code, r²SCAN single point with density of states, 2 runs (11 atoms, 324 k-points, 1,936-point k-mesh for the density of states): 18 to 41 s each on 16 vCPUs.", "Of these, the runs added for the analysis of the shells (methods run: r²SCAN) used 11 vCPU-minutes.", "Of these, the runs added for the analysis of the Fermi level (methods run: r²SCAN) used 4.8 vCPU-minutes.", "A calculation may also rest on runs that weren't added for it."]}}